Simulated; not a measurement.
{"formula": "Bi10O12(SeO4)3", "space_group": "C2", "property": "point defect", "of": {"defect": "S on O's site", "site": ["O", "4c", 0.0526, 0.6543, 0.079]}, "method": {"name": "r²SCAN supercell at one k-point, searched from several starting structures in PBEsol, corrected for its size, and set against HSE06's band edges", "program": "VASP 6.6.1, with our DFT code for the band edges and the permittivity, and pydefect 0.10.1 for the correction"}, "notes": ["Charges from +4 to −2 were calculated, in a supercell of 74 atoms whose images lie 10.2 Å apart. There, at one mean-value k-point, away from Γ, VASP relaxed 25 defect structures with PBEsol, and then, with r²SCAN, the best at each charge that the defect held. A relaxation stops, often at its first step in the second functional, once it is predicted to gain under 4 meV more in the first or 8 meV in the second, and that gain is counted. One that runs out of steps may have up to 50 meV left. The size correction (after Kumagai and Oba) uses a static permittivity of 20 to 44 by axis. Of three sites it is on the one that is lowest at a charge of 0, by 0.16 and 0.17 eV in PBEsol. Its other charges were started only there, and on another site its levels may differ. Of the 13 sites that O has, only three were calculated.", "The band edges are HSE06's, by our DFT code, 3.9 eV apart. Aligned by the mean electrostatic potential, HSE06's valence-band top lies 0.51 eV below r²SCAN's, and its conduction-band bottom 0.29 eV above r²SCAN's, whose gap is 3.10 eV with the supercell's settings. These values leave out spin–orbit coupling, which narrows the ground state's gap by 0.28 eV. Unless it is said below, a deep level stays put while those edges move, so its depth changes by that edge's shift.", "An electron that might trap itself beside it wasn't sought. Only the nearest neighbours are listed, so longer bonds may be left out.", "The remaining notes are on the crystal's structure and ground state.", "With spin–orbit coupling a gap in r²SCAN is usually too narrow, so it needn't be nearer the real one than the gap without."], "caution": "Some of these results are doubtful; see the notes after them.", "values": {"stable_charges": null, "transition_levels": null, "formation_energy_with_fermi_level_at_valence_band_top_eV": null, "formation_energy_with_fermi_level_in_mid_gap_eV": null}, "structure": {"cell": {"a": 23.791, "b": 5.706, "c": 8.502, "beta": 97}, "sites": [["Bi", "4c", 0.0347, 0, 0.3156], ["Bi", "4c", 0.077, 0.4985, 0.5877], ["Bi", "4c", 0.1463, 0.4959, 0.2398], ["Bi", "4c", 0.1933, 0.9236, 0.5443], ["Bi", "4c", 0.2412, 0.4961, 0.8152], ["Se", "2a", 0, 0.4875, 0], ["Se", "4c", 0.1304, 0.9728, 0.9177], ["O", "2b", 0, 0.2064, 0.5], ["O", "2b", 0, 0.7231, 0.5], ["O", "4c", 0.0201, 0.3278, 0.8553], ["O", "4c", 0.0526, 0.6543, 0.079], ["O", "4c", 0.0798, 0.9031, 0.7759], ["O", "4c", 0.1007, 0.274, 0.3942], ["O", "4c", 0.1077, 0.7578, 0.4154], ["O", "4c", 0.1127, 0.0972, 0.0794], ["O", "4c", 0.1686, 0.7366, 0.9735], ["O", "4c", 0.1739, 0.1518, 0.8371], ["O", "4c", 0.1771, 0.5726, 0.6336], ["O", "4c", 0.2207, 0.7593, 0.3395], ["O", "4c", 0.2235, 0.2758, 0.3129]], "relaxed_in": "r²SCAN", "starting_structure": "a guess, made by putting other elements into another crystal's structure, and relaxing or resizing it with learned potentials"}, "ground_state": {"method": "r²SCAN", "program": "our DFT code", "energy_above_hull_meV_per_atom": 0, "magnetic_order": "none"}, "notes_on_the_results": {"notes": ["The defect's levels aren't settled, since at a charge of +1 and −2 the whole cell rearranged. Started from the same rearrangement, the perfect supercell gains nothing that matters in PBEsol, so the rearrangement is the defect's own, and reaches too far for this cell.", "The study goes on without counting those runs of the defect, so none of the numbers below is settled. As the Fermi level rises through the gap, the defect's charge goes from +2 to 0, then −2. (+2/0) lies 1.29 eV above the valence-band top and 2.62 eV below the conduction-band bottom. It takes more than one electron at once (negative U), and there the charge +1 lies 0.48 eV higher with its hole self-trapped (and its self-interaction taken out). (0/−2) lies 2.17 eV above the valence-band top and 1.74 eV below the conduction-band bottom. It takes more than one electron at once (negative U), and there the charge −1 lies 0.45 eV higher.", "At a charge of 0, it has 1 Se at 2.08 Å, where O had 1 Se at 1.65 Å, and lies 0.8 Å off the site, and 2 O atoms have moved 0.8 to 0.9 Å off their sites. At a charge of +2, it has 2 O at 1.64 to 1.77 Å, where O had 1 Se at 1.65 Å (of which 1 Se is now 2.77 Å away), and lies 1.8 Å off the site. At a charge of −2, it has 1 Se at 2.11 Å, where O had 1 Se at 1.65 Å, and lies 1.1 Å off the site, and 2 O atoms have moved 1.1 to 1.3 Å away from the defect's site.", "Formation energy, not settled: 6.97 eV with the Fermi level in mid-gap (4.40 eV at the valence-band top and 3.49 eV at the conduction-band bottom), with chemical potentials, counted from the elements at 0 K, of −5.12 eV for S and −0.62 eV for O, in equilibrium with solid Bi₁₄O₂₀(SeO₄) (structure by analogy), solid Bi₁₄O₂₀(SO₄) from the Materials Project and solid Bi₂O₂(SeO₃) from the Materials Project. By these energies the crystal can't form from O₂ at 1000 K and 1 bar (−1.10 eV for O), so the growth that needs the least of that gas is taken, whether or not it is the best.", "At a charge of −1 the defect can capture an electron from the conduction-band bottom, which frees 2.19 eV. Its luminescence isn't settled, since its levels aren't, so these numbers are only for information. The atoms then move, by 4.0 amu^½ Å in mass-weighted distance, and give 1.26 eV to phonons, so the emission peaks at 0.93 eV. Of that relaxation, 0.33 eV is the correction for the cell's size, mostly for the ions' polarisation beyond it. The motion and its forces are only those within the cell. By the forces that set off that motion, the phonons' mean energy is 53 meV, and so the Huang–Rhys factor is 24. That makes the band 0.61 eV wide at half its height in the cold, and 0.69 eV at 300 K. The two states' parabolas cross 0.17 eV up, which is the classical barrier to capture without light. Any error in HSE06's gap passes into these energies. This capture is at the level (−1/−2), 1.72 eV above the valence-band top and 2.19 eV below the conduction-band bottom. That isn't among the levels above, since the state at a charge of −1 misses being stable by 0.45 eV where it comes nearest. In that state, with one unpaired electron and 81% of the atoms' spin on two O and one Se, it has 1 Se at 2.11 Å, where O had 1 Se at 1.65 Å, and lies 1.1 Å off the site, and 2 O atoms have moved 0.9 to 1.0 Å away from the defect's site.", "At a charge of −2 at least one starting structure didn't settle, or rearranged the whole cell, and is left out.", "These further numbers aren't settled. A state at a charge of +3 isn't counted, since this method can't put a further, loosely held hole on the same footing as the trapped first one. States at a charge of +1 and −2 aren't counted, since the whole cell rearranged. If they are counted, then by r²SCAN's own states, at +4, +3, +2, +1, 0, −1 and −2, without the trapped one, (+3/0) lies 1.54 eV above the valence-band top, (0/−2) lies 1.91 eV below the conduction-band bottom and the uncounted state at a charge of +1 misses being stable by 0.38 eV.", "The remaining notes are on the crystal's structure and ground state.", "The ground state's band edges weren't searched for again with spin–orbit coupling, so its gap with that may be too wide.", "Without spin–orbit coupling, a wide gap in r²SCAN of an oxide of Bi is typically within about 10% of the measured edge of absorption."], "on_the_method": {"known_error": "This sort of defect wasn't checked systematically, but donors' levels deeper than 0.1 eV were 0.4 eV from measured ones on average, and anion vacancies' 0.6 eV; formation energies were 0.5 eV off for Schottky and Frenkel pairs, nearly all in halides, and a like calculation of neutral oxygen vacancies was 0.8 eV off."}}, "run_times": {"this_property": ["Our DFT code, r²SCAN single point, 2 runs (37 atoms): 15 s (25 k-points) and 37 s (80 k-points) on 16 vCPUs (AMD EPYC).", "Our DFT code, HSE06 single point with band energies (37 atoms, 15 k-points, bands at 6 k-points): 19 min on 16 vCPUs (Intel Xeon).", "Our DFT code, r²SCAN single point with band energies (37 atoms, 36 k-points, bands at 4 k-points): 30 s on 16 vCPUs (Intel Xeon).", "Our DFT code, r²SCAN DFPT Γ-point phonons, permittivity and Born charges with their ground state (37 atoms, 25 k-points, further k-points of its own for the field's response): 4.6 min on 16 vCPUs (AMD EPYC).", "Our DFT code, r²SCAN DFPT Γ-point phonons with their ground state (37 atoms, 80 k-points): 14 min on 16 vCPUs (AMD EPYC).", "pydefect, finite-size charge corrections, 31 runs: 2 to 4 s each on 4 vCPUs (Intel Xeon), summing to 71 s.", "Its runs, timed or not, include those on the perfect crystal, and any on an element, but not those behind its hull of competing phases."]}}